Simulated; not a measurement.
{"formula": "Zr4Fe7Si6", "space_group": "Im-3m", "property": "magnetic ground state among collinear orders", "method": {"name": "r²SCAN", "program": "dft", "known_error": "On metals of V to Ni other than oxides and halides in our tests, it told rightly whether a magnet has a net moment or is an antiferromagnet in 82 of 96, made strong magnets' net moments 14% too large on average, and gave moments to 13 of 22 that have no magnetic order. Its competing phases and elements may have used any of our builds. Put on one zero, their energies agreed within 0.13 meV per atom in nine of ten, but about one magnetic run in fifty ended in another state."}, "notes": ["The moments are spins alone, and a site's is that within a sphere whose radius is about 0.4 of its atom's shortest bond.", "A label such as Fe1 counts that element's sites, in the structure's order.", "r²SCAN puts the magnetic metals Cr, Fe and Co too low in energy beside many of their compounds, so one that has been made can seem unstable, most of all where that element is among its competing phases.", "Plain r²SCAN's moments in the antiferromagnetic metals that we tested were about right where the measured ones are large, but 1 to 2 μB too high where those are about 2 μB or less. Plain r²SCAN also gives moments, small or large, to many metals that have no magnetic order."], "caution": "Some of these results are doubtful; see the notes after them.", "structure": {"cell": {"a": 7.843}, "sites": [["Zr", "8c", 0.25, 0.25, 0.25], ["Fe", "2a", 0, 0, 0], ["Fe", "12d", 0.25, 0, 0.5], ["Si", "12e", 0.3244, 0, 0]], "relaxed_in": "r²SCAN", "starting_structure": "a calculated one from the Alexandria database"}, "values": {"magnetic_order": "antiferromagnetic", "kind_of_order_is_decided_in_this_method": false, "net_moment_μB_per_formula_unit": 0.0, "site_moments_μB": {"Fe1": [2.44, -2.44], "Fe2": [1.95, -1.95, 1.87, -1.87, 1.82, -1.82], "Si": [0.07, -0.07, 0.03, -0.03]}, "list_of_orders": [{"order": "the ground state's order (spins opposed in 1/3 of the Fe2–Fe2 pairs at 2.75 Å, none at 3.89 Å and half of the Fe1–Fe2 pairs at 4.35 Å)", "energy_meV_per_magnetic_atom": -7.1}, {"order": "spins opposed in 1/3 of the Fe2–Fe2 pairs at 2.75 Å, 1/3 at 3.89 Å and 5/6 of the Fe1–Fe2 pairs at 4.35 Å", "energy_meV_per_magnetic_atom": -2.0}, {"order": "spins opposed in none of the Fe2–Fe2 pairs at 2.75 Å, none at 3.89 Å and all of the Fe1–Fe2 pairs at 4.35 Å", "energy_meV_per_magnetic_atom": 0}, {"order": "spins opposed in all of the Fe2–Fe2 pairs at 2.75 Å, none at 3.89 Å and half of the Fe1–Fe2 pairs at 4.35 Å", "energy_meV_per_magnetic_atom": 69}]}, "ground_state": {"method": "r²SCAN", "program": "dft", "energy_above_hull_meV_per_atom": 80}, "notes_on_the_results": {"notes": ["By their coarse meshes of k-points, the list's energies can be several meV off.", "The magnetic order is undecided, since the lowest states are too close to rank with confidence. One of them has a net moment of 5.2 μB per formula unit, and the values are for another. Spins are opposed in 1/3 of the Fe2–Fe2 pairs at 2.77 Å and in none at 3.92 Å.", "This is the lowest state found from 19 collinear starts. The list's distances and energies, per Fe, are from rougher runs with fewer k-points, on the structure relaxed from parallel spins. With the two compared states relaxed and with the full k-points, this state lies 16.1 meV per Fe below the state that parallel spins led to. Some spins of a parallel start turned over by themselves, so there is no relaxed parallel state to compare with. The list leaves out further states, from +22 up.", "By our own fit to the orders' energies, the couplings compete. So a non-collinear order, which this search leaves out, may be lower.", "In its magnetic order, a distortion strains the crystal by up to 0.5% and shifts atoms by up to 0.02 Å, which is averaged out in the structure that is given."]}}